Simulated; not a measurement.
{"formula": "YMg7", "space_group": "Fm-3m", "property": "plasma frequency and Fermi velocity", "method": {"name": "r²SCAN", "program": "The DFT code and BoltzTraP2 26.3.1", "known_error": "In our tests on 28 metals, its plasma frequencies missed the measured ones by 13% in the median and were mostly too high, most of all in the magnets Fe and FeSn, at 1.7 and 2.6 times the measured."}, "notes": ["BoltzTraP2 interpolated the bands from 624 irreducible k-points. The sums over the Fermi surface are at 300 K, without spin–orbit coupling. The plasma frequency is Drude's, unscreened. All electrons are taken to have one mean free path λ, which isn't calculated. Correlations that make electrons heavier are left out.", "These are the figures of the magnetic order that is given, and can change much with that order.", "The remaining notes are on the crystal's structure and ground state.", "r²SCAN can give a metal moments that are too large, or that the real one lacks, and can choose the wrong order."], "caution": "The crystal's structure or ground state is in some doubt; see the notes after the results.", "values": {"plasma_frequency_eV": 5.52, "rms_fermi_velocity_1e5_m_per_s": 7.39, "resistivity_times_mean_free_path_1e-16_ohm_m2": 13.1, "spin_polarisation_of_current_percent": -36}, "structure": {"cell": {"a": 9.222}, "sites": [["Y", "4a", 0, 0, 0], ["Mg", "4b", 0.5, 0.5, 0.5], ["Mg", "24d", 0, 0.25, 0.25]], "relaxed_in": "r²SCAN", "starting_structure": "a calculated one from the Alexandria database"}, "ground_state": {"method": "r²SCAN", "program": "dft", "energy_above_hull_meV_per_atom": 78, "magnetic_order": "ferromagnetic"}, "notes_on_the_results": {"notes": ["The mean plasma frequency is 3.13 eV for the majority spin and 4.54 eV for the minority spin, which add in squares. In these sums the two spins have 0.21 and 0.31 states per eV and atom, with root-mean-square velocities of 6.61 and 7.87 × 10⁵ m/s. With one relaxation time, the current's spin polarisation is 36%, in favour of the minority spin.", "The remaining notes are on the crystal's structure and ground state.", "Another structure of this formula, one from Alexandria in space group I4/mmm, lies 66 meV per atom below the crystal."]}, "run_times": {"this_property": ["r²SCAN single point with band energies (8 atoms, 8×8×8 k-mesh, bands at 20 k-points, spin-polarised): 22 s on 4 vCPUs (Intel Xeon).", "r²SCAN single point with band energies, 8 runs (8 atoms, 8×8×8 k-mesh, spin-polarised): from 4 s (bands at 47 k-points) to 49 s (bands at 320 k-points) on 16 vCPUs, summing to 2.6 min.", "BoltzTraP2, band interpolation and Boltzmann transport, 5 runs (8 atoms): from 17 s (15 bands, 256 irreducible k-points) to 30 s (14 bands, 104 irreducible k-points) on 4 vCPUs (AMD EPYC), summing to 2.1 min.", "Together these used 52 vCPU-minutes."]}}